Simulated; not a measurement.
{"formula": "RbSrCrCl6", "space_group": "P-31c", "property": "band gap", "method": {"name": "HSE06, without phonons or spin–orbit coupling", "program": "dft", "known_error": "In our tests on 44 magnetic insulators of 3d metals, HSE06 missed the measured gap, mostly an edge of absorption, by 0.7 eV on average, and was usually too wide."}, "notes": ["The least direct gap is taken within one spin.", "HSE06's band edges were sought on its k-mesh, at points where the ground state's bands lie at or near their edges, and where its own levels pointed to a narrower gap. So a place that symmetry doesn't fix is usually taken from those bands, and is only rough.", "Excitations within a partly filled d shell can absorb light far below this gap.", "Coordinates of k are in the reciprocal axes of the conventional cell.", "The remaining notes are on the crystal's structure and ground state.", "r²SCAN+U+rVV10 can choose the wrong magnetic order, or give one to a crystal that really has none."], "caution": "The crystal's structure or ground state is in some doubt; see the notes after the results.", "structure": {"cell": {"a": 7.003, "c": 13.007}, "sites": [["Rb", "2b", 0, 0, 0], ["Sr", "2c", "1/3", "2/3", 0.25], ["Cr", "2d", "2/3", "1/3", 0.25], ["Cl", "12i", 0.0547, 0.398, 0.643]], "relaxed_in": "r²SCAN+U+rVV10 (U = 1 eV on Cr)", "starting_structure": "a calculated one from the Alexandria database"}, "values": {"band_gap_eV": 4.37, "gap_type": "indirect, but nearly direct", "valence_top_at": "near k = (0.57, −0.23, 0.45)", "conduction_bottom_at": "M", "least_direct_gap_eV": 4.38, "least_direct_gap_at": "near k = (0.57, −0.18, 0.33)", "sizes_of_the_largest_moments_within_atomic_spheres_μB": {"Cr": 2.78}}, "ground_state": {"method": "r²SCAN+U+rVV10", "program": "dft", "energy_above_hull_meV_per_atom": 76, "band_gap_eV": 3.11, "magnetic_order": "ferromagnetic", "kind_of_order_is_decided_in_this_method": false}, "notes_on_the_results": {"notes": ["Both edges belong to the majority spin.", "The remaining notes are on the crystal's structure and ground state.", "The magnetic order is undecided, since the lowest states are too close to rank with confidence. The spins lie 7.0 Å or more apart and hardly couple, so they would be paramagnetic at all but the lowest temperatures.", "The gap depends on the order: in r²SCAN+U+rVV10 and on the same k-points, another state, with opposed spins and no net moment, has a gap that is 0.05 eV wider."]}, "run_times": {"this_property": ["HSE06 single point with band energies (18 atoms, 12 k-points, bands at 4 k-points, spin-polarised): 82 s on 16 vCPUs (Intel Xeon)."]}}